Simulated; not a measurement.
{"formula": "Fr2NaBiBr6", "space_group": "Fm-3m", "property": "relaxed structure and formation energy", "method": {"name": "r²SCAN+rVV10", "program": "dft", "known_error": "On compounds with a large volume per atom in our tests, it missed measured formation enthalpies by 0.06 eV per atom and volumes by 1.7% on average."}, "notes": ["A learned potential took the relaxation's first steps, and DFT finished it. No distortion of lower symmetry was looked for, except any that an order of spins or orbitals brings, so the crystal may be unstable against one.", "The values with spin–orbit coupling rest on a further run, with no atom moved. All the others leave it out. In our tests on four compounds of Pb, formation energies lay 0.12 eV per atom below measured enthalpies on average without the coupling, and 0.03 below with it.", "The hull is built from a list of measured and predicted phases of these elements, in the same method. Most of those were relaxed by a learned potential and then loosely by DFT, which in a few left the potential's cell as it was.", "Our list of phases has no other structure of this formula, so none was compared.", "Nearly all the compounds of Fr from which the hull is built are copies of like elements' compounds, so a missing competing phase is likelier than usual.", "Francium has no stable isotope, so this crystal is radioactive.", "Without spin–orbit coupling, the gap in r²SCAN+rVV10 of a compound of Pb, Bi or Po can be far wider than the real one, as it is in PbTe and Bi₂Te₃.", "With spin–orbit coupling a gap in r²SCAN+rVV10 is usually too narrow, so it needn't be nearer the real one than the gap without."], "structure": {"cell": {"a": 11.373}, "sites": [["Fr", "8c", 0.25, 0.25, 0.25], ["Na", "4a", 0, 0, 0], ["Bi", "4b", 0.5, 0.5, 0.5], ["Br", "24e", 0.2505, 0, 0]], "relaxed_in": "r²SCAN+rVV10", "before_relaxation": {"source": "a guess, made by putting other elements into another crystal's structure, with its cell estimated from like compounds, by learned potentials and a fit to DFT's volumes", "space_group": "Fm-3m", "cell": {"a": 11.58}, "sites": [["Fr", "8c", 0.25, 0.25, 0.25], ["Na", "4a", 0, 0, 0], ["Bi", "4b", 0.5, 0.5, 0.5], ["Br", "24e", 0.2512, 0, 0]]}}, "values": {"formation_energy_eV_per_atom": -1.548, "energy_above_hull_meV_per_atom": 1, "band_gap_eV": 3.46, "gap_is_direct": false, "least_direct_gap_eV": 3.67, "density_g_per_cm3": 5.23, "volume_Å3_per_atom": 36.78, "magnetic_order": "none", "formation_energy_with_spin_orbit_eV_per_atom": -1.507, "band_gap_with_spin_orbit_eV": 2.7, "least_direct_gap_with_spin_orbit_eV": 2.94, "dimensions_of_bonding": 3, "is_polar": false, "nearest_neighbours_Å": {"Bi–Br": 2.84, "Na–Br": 2.85, "Fr–Br": 4.02}, "neighbours": {"Fr": "12 Br at 4.02 Å [FrBr₁₂ cuboctahedron]", "Na": "6 Br at 2.85 Å [NaBr₆ octahedron]", "Bi": "6 Br at 2.84 Å [BiBr₆ octahedron]", "Br": "1 Bi at 2.84 Å, 1 Na at 2.85 Å and 4 Fr at 4.02 Å"}, "lowest_mixture_of_other_formulas": [{"formula": "Fr3Bi2Br9", "space_group": "P6_3/mmc", "share_of_atoms": 0.467, "formation_energy_eV_per_atom": -1.41, "structure_is_by_analogy": true}, {"formula": "Fr3BiBr6", "space_group": "P4_2/m", "share_of_atoms": 0.333, "formation_energy_eV_per_atom": -1.594, "structure_is_by_analogy": true}, {"formula": "NaBr", "space_group": "Fm-3m", "share_of_atoms": 0.2, "formation_energy_eV_per_atom": -1.8, "structure_is_from": "the Materials Project"}], "energy_above_that_mixture_meV_per_atom": 1}, "notes_on_the_results": {"notes": ["Through its 6 Br, Na shares corners with 6 Bi. Through its 6 Br, Bi shares corners with 6 Na. That count leaves out Fr.", "The formation energy is relative to bcc Fr (a calculated form, as the solid has never been made), bcc Na, rhombohedral Bi and solid Br₂.", "The relaxed crystal is itself among the listed phases, one built by analogy with a form of Cs₂NaBiBr₆.", "No moments survive from a start with parallel spins.", "The band gap is indirect, from W to L. The least direct gap lies at L."]}, "run_times": {"relaxation_and_ground_state": ["The learned potential PET-MAD, first guess at the structure, which DFT may not use (10 atoms): 14 s on 4 vCPUs (AMD EPYC).", "r²SCAN+rVV10 single point, 2 runs (10 atoms): 19 s (16 k-points) and 72 s (3×3×3 k-mesh, spin-polarised) on 4 vCPUs (Intel Xeon).", "r²SCAN+rVV10 relaxation (10 atoms, 3×3×3 k-mesh, 5 steps): 80 s on 4 vCPUs (Intel Xeon).", "r²SCAN+rVV10 relaxation (10 atoms, 5×5×5 k-mesh, 2 steps): 15 s on 16 vCPUs (Intel Xeon).", "r²SCAN+rVV10 single point with band energies, 2 runs (10 atoms, 3×3×3 k-mesh): 29 s (bands at 22 k-points) and 29 s (bands at 21 k-points) on 4 vCPUs (Intel Xeon).", "r²SCAN+rVV10+SOC single point with band energies, 2 runs (10 atoms, 16 k-points): 36 s (bands at 10 k-points) and 2.5 min (with a search for the band edges over many further k-points) on 16 vCPUs (Intel Xeon).", "Together these used 70 vCPU-minutes."]}}